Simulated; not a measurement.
{"formula": "La2IrPd3In2", "space_group": "P3m1", "property": "optical response and colour of a metal", "method": {"name": "r²SCAN", "program": "dft", "known_error": "In our tests on 21 metals, its reflectance near 633 nm missed the measured one by 4 percentage points in the median, but by 19 to 28 in copper, TiN and AuAl₂, and in an earlier test by 38 in VN."}, "notes": ["The spectrum is that of independent particles, without local fields or spin–orbit coupling. The free electrons' damping isn't calculated, but taken as 0.1 eV. The transitions between bands are smeared by 0.1 eV, and their lifetimes, which would smooth peaks and dips, are left out.", "A reflectance is a flat surface's at normal incidence, and the colour is that of its mirror reflection in daylight. They and ε are means over polarisations. The film is free-standing and has that mean ε, and the sunlight is AM1.5G. The sphere is far smaller than the wavelength, and a value for a range is a mean over photon energy.", "r²SCAN misplaces the f levels of La, so the transitions from or to them are unreliable.", "The lowest plasmon is taken as the first energy at which ε₁ rises through zero with an ε₂ under 2, or under 5 if that zero is sharp. The strongest peak of energy loss can lie far higher. Over 8 eV ε₁ often grazes zero, so the plasmon can be many eV wide, and another zero could have counted. Its energy hasn't been tested against measurement."], "values": {"unscreened_plasma_energy_of_free_electrons_eV": 3.99, "least_unscreened_plasma_energy_over_polarisations_eV": 2.74, "polarisation_of_plasmon_and_onset": "across c", "lowest_plasmon_eV": 11.62, "interband_onset_eV": null, "reflectance_percent": {"450 nm": 48, "550 nm": 47, "633 nm": 54, "650 nm": 57}, "permittivity_at_633_nm": {"ε1": -4.2, "ε2": 12}, "interband_ε2": {"0.5 eV": 101, "0.75 eV": 51, "1 eV": 29, "1.25 eV": 20, "1.5 eV": 17, "2 eV": 11, "3 eV": 9.5, "5 eV": 7.3}, "plasmonic_quality_−ε1/ε2_at_633_nm": 0.36, "colour_CIELAB": {"L*": 75, "a*": 4, "b*": 0, "C*": 4}, "sunlight_absorbed_by_an_opaque_piece_percent": 40, "daylight_through_a_10_nm_film_percent": 35, "width_of_hyperbolic_range_eV": 0.0, "absorption_of_a_small_sphere_in_water_um2_per_um3": {"400 to 700 nm": 22, "700 to 1350 nm": 5.9}, "mean_interband_ε2_from_800_to_2500_nm": 39}, "structure": {"cell": {"a": 4.631, "c": 9.445}, "sites": [["La", "1a", 0, 0, 0], ["La", "1b", "1/3", "2/3", 0.4854], ["Ir", "1a", 0, 0, 0.3144], ["Pd", "1a", 0, 0, 0.675], ["Pd", "1b", "1/3", "2/3", 0.1596], ["Pd", "1b", "1/3", "2/3", 0.8206], ["In", "1c", "2/3", "1/3", 0.2549], ["In", "1c", "2/3", "1/3", 0.7463]], "relaxed_in": "r²SCAN", "starting_structure": "a calculated one from the Open Quantum Materials Database"}, "ground_state": {"method": "r²SCAN", "program": "dft", "energy_above_hull_meV_per_atom": 49, "magnetic_order": "none"}, "notes_on_the_results": {"notes": ["The free electrons' plasma energy is 3.99 eV (4.5 across c and 2.7 along c). The plasmon is given for light polarised across c, where the crystal conducts best. That polarisation's ε₁ first rises through zero at 3.58 eV, but with an ε₂ of 7.4 that is too damped to count as a plasmon. The lowest zero that is sharp, or has little loss, is the plasmon at 11.62 eV.", "For light polarised across c, the ε₂ of the transitions between bands is already over 1 at 0.3 eV, the lowest energy that is looked at, so no onset is given. A clear window, in which it stays under 1 just above the plasmon, is looked for only where the plasmon lies under 5 eV.", "At 633 nm, depending on the polarisation, it reflects 55% across c and 52% along c, a contrast of 3 points.", "The absorption of a small sphere of it in water has no strong, clear peak between 0.5 and 5 eV, but rises to 64 μm² per μm³ by 5 eV. The sphere's plasmon needs ε₁ near −3.5 and a small ε₂.", "From 2.26 eV to 3.18 eV, ε₁ is negative for one polarisation and positive for another, and that is the widest of several such stretches. But to count as hyperbolic it has to be larger in size than ε₂ in both, and no such range is 0.05 eV wide. Within that stretch it comes nearest at 2.72 eV, where ε is −2.8 + 12i across c and 1.9 + 12i along c."]}, "run_times": {"this_property": ["r²SCAN single point with independent-particle optics (8 atoms, 450 k-points, 155 bands, k·p interpolation between the k-points): 2.6 min on 4 vCPUs (AMD EPYC)."]}}